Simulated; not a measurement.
{"formula": "Mg6Ag2Zn", "space_group": "P-3m1", "property": "orbital make-up of the electronic states", "method": {"name": "r²SCAN, with Löwdin's projections of the states", "program": "our DFT code", "known_error": "In our tests on 61 crystals, our DFT code and VASP agreed within 0.05 eV on a centre and 1 point on a share nine times in ten, but another choice of orbitals often changes a share by 10 to 60% of itself, and typically moves a centre by 0.1 eV, or by 0.3 for an early metal's d and 0.7 for a metal's p."}, "notes": ["Our DFT code projects the states on free atoms' orbitals, made orthogonal by Löwdin's method, and our own script averages over energy, so counts and shares are approximate.", "A shell's centre is the mean energy of the middle 80% of its filled states, over all its element's atoms, and its marks are the means around their 10% and 90% points. Its count includes its share of the bonds, so a formally empty shell has one too.", "In our tests against measurement (in arXiv:1505.05245 and arXiv:2007.11150), r²SCAN put the d states of Zn and Cd 1.6 to 3.2 eV too high.", "Energies are from the Fermi level, and states are counted down to −12 eV, or −17 for Zn 3d. A shell may have gaps between its marks, so its centre is a mean and needn't be a level. Weight in a distant band can pull a mark far out, and the centre too.", "Densities of states are of both spins, and are converged to about 5%, except beside narrow peaks and in dips. Those at the Fermi level are averaged over about 0.1 eV, so beside a steep edge they take in its tail."], "caution": "Some of these results are doubtful; see the notes after them.", "structure": {"cell": {"a": 4.756, "c": 8.775}, "sites": [["Mg", "2c", 0, 0, 0.3112], ["Mg", "2d", "1/3", "2/3", 0.0957], ["Mg", "2d", "1/3", "2/3", 0.4431], ["Ag", "2d", "1/3", "2/3", 0.7631], ["Zn", "1a", 0, 0, 0]], "relaxed_in": "r²SCAN", "starting_structure": "a calculated one from the Alexandria database"}, "values": {"filled_shells": {"Ag 4d": {"electrons_per_atom": 9.9, "centre_eV": -5.48, "lower_mark_eV": -5.8, "upper_mark_eV": -5.0}, "Zn 3d": {"electrons_per_atom": 10.0, "centre_eV": -7.72, "lower_mark_eV": -7.8, "upper_mark_eV": -7.7}}, "states_at_the_fermi_level_per_eV_per_atom": 0.29, "mean_states_per_eV_per_atom_in_ranges_from_the_fermi_level": {"−1.5 to 0 eV": 0.31, "−0.3 to 0 eV": 0.29, "0 to 0.3 eV": 0.29, "0 to 1.5 eV": 0.3}, "shares_at_the_fermi_level_percent": {"Ag 4d": 2, "the rest": 98}, "states_at_the_fermi_level_per_eV_per_atom_of_its_element": {"Ag 4d": 0.026, "Zn 3d": 0.003}}, "ground_state": {"method": "r²SCAN", "program": "our DFT code", "energy_above_hull_meV_per_atom": 44, "magnetic_order": "none"}, "notes_on_the_results": {"notes": ["Within 1.5 eV of the Fermi level the density of states, per eV and atom and averaged over about 0.1 eV, is highest (0.38) at the upper end of that range. Within 1.5 eV of the Fermi level it is lowest (0.26) at +0.45 eV.", "The rest of the states lies in shells that aren't named, such as most elements' outer s, or in no orbital, as between the atoms. At the Fermi level it is so large that the named shells are a poor description. Most metals' empty p shells aren't projected on, so their neighbours' counts and shares take in part of that weight."]}, "run_times": {"this_property": ["Our DFT code, r²SCAN single point with density of states (9 atoms, 324 k-points, 2,048-point k-mesh for the density of states): 16 s on 16 vCPUs (AMD EPYC)."]}}